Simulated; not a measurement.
{"formula": "Rh6AuIn5", "space_group": "Cmmm", "property": "band gap", "method": {"name": "HSE06, without phonons or spin–orbit coupling", "program": "dft", "known_error": "In our tests HSE06 closed several narrow gaps, of up to 0.3 eV, and an optical one of 0.75 eV. A zero can also be false where the real crystal has a lower symmetry."}, "values": {"band_gap_eV": 0.0, "band_gap_with_spin_orbit_eV": null}, "structure": {"cell": {"a": 4.513, "b": 13.546, "c": 6.394}, "sites": [["Rh", "4k", 0, 0, 0.2581], ["Rh", "8n", 0, 0.3304, 0.2498], ["Au", "2b", 0.5, 0, 0], ["In", "2c", 0.5, 0, 0.5], ["In", "4i", 0, 0.1613, 0], ["In", "4j", 0, 0.1669, 0.5]], "relaxed_in": "r²SCAN", "starting_structure": "a calculated one from the Alexandria database"}, "ground_state": {"method": "r²SCAN", "program": "dft", "energy_above_hull_meV_per_atom": 0, "band_gap_eV": 0.0, "band_gap_with_spin_orbit_eV": 0.0, "magnetic_order": "none"}, "notes_on_the_results": {"notes": ["HSE06 with spin–orbit coupling wasn't run, since so plain a metal would have no gap with it either."]}, "run_times": {"this_property": ["HSE06 single point with band energies (12 atoms, 72 k-points, bands at 6 k-points): 28 s on 16 vCPUs (AMD EPYC)."]}}